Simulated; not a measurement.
{"formula": "K2CrO4", "space_group": "Pnma", "property": "the optical frequencies, with the atoms that move in each", "method": {"name": "lattice dynamics at Γ, starting from the crystal as relaxed in optB88-vdW", "program": "VASP 6.6.1", "run_in": "optB88-vdW", "as_run": ["VASP calculated the vibrations at Γ from displacements in optB88-vdW, for the relaxed crystal."], "in_general": "The harmonic frequencies at the zone centre of the primitive cell are calculated in the ground state's own method and magnetic order, for a metal or an insulator. They leave out the longitudinal shift, anharmonicity and the rest of the zone, so they can't show that a crystal is stable. Against 15 or more crystals' measurements, r²SCAN's and HSE06's highest frequency was typically 2 or 3% off, more if soft. Our DFT code gives the force constants, or VASP the forces on displaced atoms, from which our own scripts take them. The scripts impose the crystal's symmetry and the acoustic sum rule, and find the modes."}, "notes": ["VASP calculated the vibrations at Γ from displacements in optB88-vdW, for the relaxed crystal."], "structure": {"cell": {"a": 7.628, "b": 5.848, "c": 10.329}, "sites": [["K", "4c", 0.0148, 0.25, 0.1968], ["K", "4c", 0.3368, 0.25, 0.9134], ["Cr", "4c", 0.2698, 0.25, 0.578], ["O", "4c", 0.2002, 0.25, 0.4257], ["O", "4c", 0.4863, 0.25, 0.5832], ["O", "8d", 0.1924, 0.0192, 0.6511]], "relaxed_in": "optB88-vdW", "starting_structure": "a measured one from the Crystallography Open Database"}, "values": {"lowest_optical_vibration_at_Γ_in_cm⁻¹": 32, "highest_vibration_at_Γ_without_the_longitudinal_shift_in_cm⁻¹": 945}, "notes_on_the_results": {"notes": ["Optical vibrations at Γ in cm⁻¹, each with the element that has the largest share of its kinetic energy: 32 (58% O), 35 (58% O), 40 (88% O), 54 (93% O), 55 (58% O), 60 (37% O), 62 (61% O), 68 (61% O), 74 (54% K), 81 (66% O), 89 (82% K), 89 (40% O), 90 (35% O), 95 (77% K), 96 (82% O), 97 (44% O), 98 (74% K), 99 (78% K), 108 (67% K), 110 (68% O), 115 (42% K), 115 (57% K), 115 (73% K), 116 (90% O), 117 (51% O), 123 (64% K), 123 (55% O), 125 (71% O), 126 (78% K), 128 (78% O), 137 (56% K), 140 (93% K), 142 (63% K), 144 (54% K), 147 (65% K), 149 (78% K), 150 (68% K), 151 (59% K), 160 (74% K), 164 (79% K), 165 (86% K), 171 (65% K), 178 (61% K), 182 (88% K), 183 (79% K), 338 (100% O), 341 (99% O), 344 (100% O), 345 (99% O), 346 (99% O), 349 (100% O), 351 (99% O), 357 (99% O), 381 (75% O), 384 (75% O), 385 (77% O), 385 (74% O), 387 (78% O), 388 (77% O), 388 (77% O), 393 (77% O), 399 (78% O), 402 (79% O), 402 (80% O), 404 (78% O), 876 (90% O), 877 (96% O), 877 (99% O), 878 (99% O), 886 (76% O), 895 (67% O), 895 (67% O), 895 (67% O), 897 (66% O), 897 (70% O), 900 (68% O), 902 (68% O), 917 (66% O), 920 (68% O), 932 (67% O), 945 (69% O). In a polar crystal these are the transverse frequencies.", "Each element's frequency in cm⁻¹, if one of its atoms moved in every primitive cell, all in step, with the other atoms held, as a root mean square over sites and directions: K 130, Cr 557 and O 506. The root mean square of all the frequencies at Γ, with the three acoustic ones as zero, is 442 cm⁻¹."]}, "run_times": {"this_calculation": ["VASP, optB88-vdW forces in one displaced cell for Γ phonons, 26 runs (28 atoms, 36 k-points): 4.5 to 29 min each on 16 vCPUs, summing to 4.1 h."]}}